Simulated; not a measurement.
{"formula": "Ca2SiO4", "space_group": "P2_1/c", "property": "electric field gradients and quadrupole couplings", "method": {"name": "r²SCAN", "program": "dft", "known_error": "In our tests on 74 crystals, 83 quadrupole couplings of various elements lay typically 10% from the measured ones, and within 25% four times in five, though small ones can be far off."}, "notes": ["The gradients are for atoms at rest. Vzz is the tensor's principal value of largest size. A coupling is the size of eQVzz/h, for the isotope's tabulated quadrupole moment Q (Stone, IAEA, INDC(NDS)-0833, 2021). A site's number counts its element's sites in the structure's order.", "The remaining notes are on the crystal's structure and ground state.", "A real form can lie above another if it is made at high pressure or temperature. DFT can also misrank two forms, as r²SCAN puts rutile above anatase, and hcp Co above bcc.", "The gap in r²SCAN is typically 20 to 30% too narrow, by our tests."], "caution": "Some of these results are doubtful; see the notes after them.", "values": {"sites": {"Ca1": {"Vzz_1e21_V_per_m2": -4.38, "asymmetry": 0.19, "isotope": "43Ca", "quadrupole_coupling_size_MHz": 4.32, "highest_NQR_line_MHz": 0.923}, "Ca2": {"Vzz_1e21_V_per_m2": 3.04, "asymmetry": 0.54, "isotope": "43Ca", "quadrupole_coupling_size_MHz": 3.0, "highest_NQR_line_MHz": 0.624}, "Ca3": {"Vzz_1e21_V_per_m2": 2.98, "asymmetry": 0.65, "isotope": "43Ca", "quadrupole_coupling_size_MHz": 2.94, "highest_NQR_line_MHz": 0.602}, "Ca4": {"Vzz_1e21_V_per_m2": -3.6, "asymmetry": 0.97, "isotope": "43Ca", "quadrupole_coupling_size_MHz": 3.55, "highest_NQR_line_MHz": 0.683}, "Si1": {"Vzz_1e21_V_per_m2": 1.25, "asymmetry": 0.69}, "Si2": {"Vzz_1e21_V_per_m2": -1.07, "asymmetry": 0.3}, "O1": {"Vzz_1e21_V_per_m2": 3.62, "asymmetry": 0.15, "Vzz_axis": "towards a neighbouring Si", "isotope": "17O", "quadrupole_coupling_size_MHz": 2.24, "highest_NQR_line_MHz": 0.67}, "O2": {"Vzz_1e21_V_per_m2": 4.01, "asymmetry": 0.04, "Vzz_axis": "towards a neighbouring Si", "isotope": "17O", "quadrupole_coupling_size_MHz": 2.48, "highest_NQR_line_MHz": 0.745}, "O3": {"Vzz_1e21_V_per_m2": 4.34, "asymmetry": 0.08, "Vzz_axis": "towards a neighbouring Si", "isotope": "17O", "quadrupole_coupling_size_MHz": 2.68, "highest_NQR_line_MHz": 0.804}, "O4": {"Vzz_1e21_V_per_m2": 4.14, "asymmetry": 0.4, "Vzz_axis": "towards a neighbouring Si", "isotope": "17O", "quadrupole_coupling_size_MHz": 2.56, "highest_NQR_line_MHz": 0.746}, "O5": {"Vzz_1e21_V_per_m2": 3.86, "asymmetry": 0.1, "Vzz_axis": "towards a neighbouring Si", "isotope": "17O", "quadrupole_coupling_size_MHz": 2.39, "highest_NQR_line_MHz": 0.715}, "O6": {"Vzz_1e21_V_per_m2": 3.48, "asymmetry": 0.08, "Vzz_axis": "towards a neighbouring Si", "isotope": "17O", "quadrupole_coupling_size_MHz": 2.15, "highest_NQR_line_MHz": 0.646}, "O7": {"Vzz_1e21_V_per_m2": 3.92, "asymmetry": 0.66, "Vzz_axis": "towards a neighbouring Si", "isotope": "17O", "quadrupole_coupling_size_MHz": 2.43, "highest_NQR_line_MHz": 0.679}, "O8": {"Vzz_1e21_V_per_m2": 3.79, "asymmetry": 0.23, "Vzz_axis": "towards a neighbouring Si", "isotope": "17O", "quadrupole_coupling_size_MHz": 2.34, "highest_NQR_line_MHz": 0.696}}}, "structure": {"cell": {"a": 8.336, "b": 9.636, "c": 9.965, "beta": 97.06}, "sites": [["Ca", "4e", 0.1234, 0.0491, 0.2904], ["Ca", "4e", 0.1716, 0.0788, 0.9284], ["Ca", "4e", 0.3206, 0.0745, 0.5965], ["Ca", "4e", 0.3996, 0.7171, 0.5624], ["Si", "4e", 0.0199, 0.7042, 0.9299], ["Si", "4e", 0.4519, 0.0691, 0.1934], ["O", "4e", 0.0659, 0.1217, 0.7042], ["O", "4e", 0.0393, 0.6304, 0.4019], ["O", "4e", 0.1136, 0.1926, 0.4627], ["O", "4e", 0.1912, 0.6275, -0.0174], ["O", "4e", 0.2868, -0.0139, 0.1337], ["O", "4e", 0.4006, 0.0355, 0.8308], ["O", "4e", 0.4508, 0.0905, 0.3572], ["O", "4e", 0.4611, 0.217, 0.1172]], "relaxed_in": "r²SCAN", "starting_structure": "a measured one from the Crystallography Open Database"}, "ground_state": {"method": "r²SCAN", "program": "dft", "energy_above_hull_meV_per_atom": 16, "magnetic_order": "none"}, "notes_on_the_results": {"notes": ["By Löwdin's projections, O2's p orbital along the axis of Vzz holds 1.64 electrons, and the two across it 1.76 each on average; O3's p orbital along the axis of Vzz holds 1.65 electrons, and the two across it 1.75 each on average; O4's p orbital along the axis of Vzz holds 1.64 electrons, and the two across it 1.76 each on average. These counts move charge from anions to cations, so they compare only between sites with like neighbours, and to about 0.03 electron. In our tests an imbalance of under 0.2 electron followed the gradient poorly.", "Where the asymmetry is near 1, Vzz's sign and axis say little.", "The remaining notes are on the crystal's structure and ground state.", "The crystal lies 16 meV per atom above another structure of this formula, a measured one (COD 9014595) in space group Pnma."]}, "run_times": {"this_property": ["r²SCAN single point with electric field gradients (56 atoms, 54 k-points): 32 s on 16 vCPUs (AMD EPYC).", "r²SCAN single point (56 atoms, 54 k-points): 41 s on 16 vCPUs (AMD EPYC).", "Together these used 19 vCPU-minutes."]}}